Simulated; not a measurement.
{"material": "amorphous B₆₂N₁₄Si₁₃H₁₁ at 2.615 g/cm³", "family": "covalent amorphous films", "design": {"base": "B", "second": "Si", "second_percent": 13, "third": "H", "third_percent": 11, "fourth": "N", "fourth_percent": 14, "packing": 103}, "nominal_atomic_percent": {"B": 62.0, "H": 11.0, "N": 14.0, "Si": 13.0}, "method": "One cell of this glass, which learned potentials quenched from the melt and DFT then relaxed. One cell's values scatter about the glass's. Springs hindered gas molecules from forming while it was hot, and where there is Si they also hinder any O from bonding to C or H. The density is an input. So fast a quench leaves far more dangling bonds than a real film has, and the composition may really crystallise or unmix. VASP then calculated the cells in r²SCAN+rVV10 at one k-point, without spin. A cell counts as relaxed if no force is over 0.15 eV/Å. A learned potential proposes how the ions follow a strain or a field, and directions in which it slides are pinned. That can leave one cell's modulus a fifth too high. The moduli are Voigt's averages, an upper bound. Neighbours are counted within 0.4 Å of the sum of their covalent radii but not across four-membered rings, and their means are over the atoms other than hydrogen. The mean bond length averages each kind of bond's median, and leaves out bonds to hydrogen. The formation energy is from the elements' crystals and molecules, whose runs had their own cutoff and k-meshes, with no correction. The electrons' responses are plain r²SCAN's. The spectrum is of independent electrons on a finer mesh, with the empty bands raised by HSE06's shift. The index is at 633 nm, from ε∞ in a finite field, with that spectrum's dispersion. A defect's absorption can pull a cell's index below √ε∞.", "check_against_measurements": {"summary": "Against measurements on deposited films, at their measured densities, this method's mean error, and its root-mean-square error in a change, were: Young's modulus 15% high and 31% (9 cases, and 4 with no value); index 31% high and 76% (10 cases, and 7 with no value); dielectric constant κ 4% low and 23% (13 cases, and 1 with no value). Over amorphous materials of all sorts, they were 1% high and 2% for 50 bond lengths, and 1% high and 13% for 53 coordination numbers. The index did no better than predicting no change. No formation energy or thermal conductivity was compared.", "properties": {"Young's modulus": {"bar": "missed, with an error in a change of 31%, against a bar of 22% and 143% for predicting no change", "least_change_taken_as_resolved": "37%"}, "dielectric constant κ": {"bar": "missed, with an error in a change of 23%, against a bar of 15% and 40% for predicting no change", "least_change_taken_as_resolved": "27%"}, "mean bond length": {"bar": "missed, with an error in a change of 2.7% among films, against a bar of 2% and 22% for predicting no change", "least_change_taken_as_resolved": "4%"}, "mean coordination number": {"bar": "missed, with an error in a change of 13% (15% among films), against a bar of 10% and 69% for predicting no change", "least_change_taken_as_resolved": "17%"}}, "failed": {"refractive index": "an error in a change of 76%, against a bar of 3.5% and 18% for predicting no change"}}, "atoms_in_the_cell": {"B": 66, "H": 11, "N": 15, "Si": 14}, "density_g_per_cm3": 2.615, "youngs_modulus_gpa": 300.363, "mean_coordination": 5.126, "mean_bond_length_angstrom": 1.784, "formation_energy_ev_per_atom": -0.076, "pressure_gpa": 5.883, "bulk_modulus_gpa": 186.718, "shear_modulus_gpa": 121.911, "failures": [], "structure_from_the_learned_potential": {"cubic_cell_side_angstrom": 9.447, "positions_angstrom": {"B": [[5.554, 8.856, 0.66], [3.863, 3.067, 2.115], [3.185, 0.048, 7.482], [4.222, 1.45, 2.582], [5.349, 7.967, 8.555], [7.962, 3.565, 5.491], [1.817, 0.622, 6.484], [2.424, 2.058, 2.564], [0.725, 4.584, 7.5], [7.102, 6.147, 6.924], [1.384, 0.905, 0.05], [8.262, 6.235, 4.255], [4.421, 7.43, 5.814], [6.243, 0.389, 7.274], [2.371, 4.097, 6.83], [7.427, 0.735, 6.036], [8.884, 4.336, 1.231], [6.703, 8.737, 2.171], [4.949, 2.114, 1.175], [3.001, 0.668, 9.009], [0.619, 1.883, 6.902], [7.316, 6.441, 0.639], [6.225, 3.754, 5.359], [1.85, 5.059, 1.355], [1.364, 0.782, 1.79], [2.406, 3.436, 1.235], [5.699, 5.071, 6.363], [2.965, 0.403, 2.272], [7.275, 4.636, 4.079], [4.011, 7.968, 7.569], [6.778, 7.042, 8.432], [5.567, 7.009, 0.661], [8.754, 2.155, 4.115], [1.572, 3.058, 7.842], [4.674, 9.213, 6.539], [8.675, 4.757, 6.654], [2.393, 2.41, 9.169], [7.082, 4.124, 6.877], [2.402, 9.2, 0.846], [4.256, 0.35, 4.963], [6.598, 6.97, 2.245], [5.841, 6.597, 5.558], [4.211, 1.791, 9.122], [5.267, 7.933, 2.09], [3.17, 6.529, 7.876], [2.07, 2.46, 6.25], [7.594, 8.839, 5.156], [4.23, 0.469, 0.93], [0.547, 0.548, 8.056], [1.663, 5.914, 7.162], [2.299, 7.134, 2.219], [1.106, 2.324, 1.084], [3.567, 1.235, 6.302], [6.624, 6.326, 3.886], [2.842, 3.523, 5.196], [8.074, 7.867, 9.207], [3.906, 3.27, 0.408], [8.802, 6.315, 5.92], [4.695, 1.297, 7.568], [6.737, 8.905, 8.652], [8.659, 1.995, 5.815], [8.903, 4.87, 4.972], [8.072, 7.772, 1.533], [5.541, 5.172, 4.574], [7.498, 9.282, 0.732], [7.389, 7.233, 5.314]], "H": [[7.401, 4.145, 3.018], [6.417, 3.168, 2.127], [2.924, 9.039, 3.1], [2.078, 2.191, 3.684], [4.409, 3.879, 2.778], [6.087, 2.546, 7.807], [0.676, 3.872, 8.546], [0.511, 0.275, 2.454], [3.379, 9.259, 4.455], [0.308, 2.815, 3.596], [4.369, 7.948, 2.841]], "N": [[2.27, 7.776, 0.955], [0.723, 6.923, 6.37], [0.418, 5.117, 2.119], [3.333, 6.976, 4.969], [4.723, 4.422, 9.295], [1.387, 7.326, 3.356], [1.376, 9.28, 5.318], [5.021, 1.219, 3.901], [3.088, 5.888, 2.125], [2.415, 4.455, 4.173], [6.946, 3.115, 8.005], [7.734, 4.978, 0.616], [9.158, 2.909, 1.062], [7.795, 1.724, 3.166], [6.371, 2.67, 1.225]], "Si": [[9.277, 0.29, 4.821], [1.643, 6.552, 9.227], [0.265, 8.018, 8.006], [9.286, 6.861, 2.754], [3.952, 6.032, 0.44], [6.486, 3.961, 0.025], [6.674, 0.502, 3.733], [7.944, 1.694, 1.437], [8.118, 1.437, 7.754], [4.651, 2.557, 5.167], [3.665, 5.586, 3.879], [1.747, 7.64, 5.021], [0.81, 4.408, 3.743], [4.097, 4.839, 7.493]]}}, "structure_relaxed_by_dft": {"cubic_cell_side_angstrom": 9.447, "positions_angstrom": {"B": [[5.527, 8.829, 0.584], [3.889, 3.05, 2.08], [3.272, 0.088, 7.514], [4.203, 1.422, 2.576], [5.333, 7.819, 8.607], [7.999, 3.586, 5.432], [1.844, 0.665, 6.509], [2.43, 2.058, 2.565], [0.723, 4.622, 7.471], [7.148, 6.125, 6.88], [1.302, 0.87, 0.092], [8.275, 6.257, 4.227], [4.438, 7.43, 5.823], [6.308, 0.41, 7.277], [2.285, 4.133, 6.769], [7.507, 0.779, 6.074], [8.862, 4.346, 1.237], [6.751, 8.724, 2.212], [4.949, 2.09, 1.138], [2.932, 0.626, 9.048], [0.642, 1.888, 6.957], [7.266, 6.46, 0.642], [6.268, 3.724, 5.317], [1.845, 5.051, 1.33], [1.303, 0.769, 1.81], [2.399, 3.429, 1.225], [5.723, 5.046, 6.315], [2.942, 0.388, 2.269], [7.295, 4.649, 4.057], [4.02, 7.917, 7.57], [6.782, 7.04, 8.322], [5.509, 6.984, 0.795], [8.758, 2.178, 4.097], [1.58, 3.112, 7.892], [4.66, 9.13, 6.562], [8.695, 4.759, 6.628], [2.367, 2.386, 9.189], [7.111, 4.124, 6.834], [2.259, 9.161, 0.876], [4.237, 0.31, 4.981], [6.556, 6.976, 2.239], [5.844, 6.594, 5.535], [4.202, 1.664, 9.068], [5.232, 8.052, 2.098], [3.155, 6.488, 7.88], [2.129, 2.442, 6.361], [7.575, 8.874, 5.164], [4.216, 0.434, 0.959], [0.461, 0.549, 8.107], [1.582, 6.008, 7.242], [2.311, 7.135, 2.251], [1.106, 2.342, 1.122], [3.536, 1.254, 6.268], [6.619, 6.335, 3.88], [2.957, 3.605, 5.278], [8.046, 7.852, 9.2], [3.911, 3.217, 0.357], [8.793, 6.335, 5.893], [4.774, 1.311, 7.46], [6.667, 8.923, 8.667], [8.739, 2.028, 5.82], [8.927, 4.899, 4.939], [8.072, 7.775, 1.5], [5.559, 5.154, 4.549], [7.462, 9.3, 0.707], [7.381, 7.248, 5.299]], "H": [[7.445, 4.151, 2.993], [6.396, 3.178, 2.096], [2.9, 9.041, 3.112], [2.103, 2.161, 3.695], [4.473, 3.883, 2.697], [6.139, 2.517, 7.785], [0.693, 3.876, 8.539], [0.446, 0.306, 2.511], [3.393, 9.176, 4.464], [0.317, 2.776, 3.588], [4.397, 8.069, 2.925]], "N": [[2.162, 7.735, 0.974], [0.688, 6.977, 6.382], [0.416, 5.132, 2.105], [3.318, 6.93, 4.994], [4.726, 4.386, 9.197], [1.377, 7.318, 3.375], [1.389, 9.291, 5.366], [5.025, 1.188, 3.909], [3.091, 5.885, 2.132], [2.447, 4.411, 4.168], [6.998, 3.109, 8.001], [7.718, 4.994, 0.609], [9.14, 2.919, 1.066], [7.76, 1.769, 3.172], [6.372, 2.678, 1.193]], "Si": [[9.284, 0.31, 4.886], [1.626, 6.516, 9.25], [0.237, 7.992, 8.06], [9.296, 6.878, 2.723], [3.93, 5.989, 0.406], [6.487, 3.972, 9.446], [6.674, 0.506, 3.715], [7.928, 1.701, 1.435], [8.16, 1.55, 7.805], [4.707, 2.505, 5.175], [3.674, 5.577, 3.866], [1.755, 7.638, 5.033], [0.842, 4.425, 3.722], [4.109, 4.849, 7.417]]}}, "run_times": ["melt and quenches on learned NEPs in LAMMPS, and an anneal on PET-MAD-S 1.6, 6 runs (106 to 108 atoms): 8,057 to 8,450 s each on 4 vCPUs (AMD EPYC).", "r²SCAN+rVV10 relaxation in VASP, 6 runs (106 to 108 atoms): 314 to 1,270 s each on 16 vCPUs (AMD EPYC, Intel Xeon).", "r²SCAN response to a field in VASP, 3 runs (108 atoms): 873 to 2,275 s each on 16 vCPUs (AMD EPYC).", "r²SCAN+rVV10 force constants in VASP, 2 runs (108 atoms): 505 to 650 s each on 16 vCPUs (AMD EPYC).", "r²SCAN+rVV10 elastic constants in VASP, 6 runs (106 to 108 atoms): 386 to 1,321 s each on 16 vCPUs (AMD EPYC, Intel Xeon).", "HSE06 levels in VASP, 4 runs (108 atoms): 62 to 71 s each on 16 vCPUs (AMD EPYC).", "r²SCAN optical spectrum in VASP, 4 runs (108 atoms): 221 to 302 s each on 16 vCPUs (AMD EPYC).", "a step, with no result: 2,002 s on 16 vCPUs (Intel Xeon).", "r²SCAN response to a field in VASP, with no result: 2,523 s on 16 vCPUs (AMD EPYC)."]}